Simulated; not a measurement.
{"series": "Guests making the same hops into vacancies of amorphous Ta₄₀W₃₅Si₂₅, in which only the guest changes", "guest": "Sb", "host": "amorphous Ta₄₀W₃₅Si₂₅", "what": "One Sb atom on a site of Ta or W, hopping into a vacancy of that site's element beside it. A real glass needn't diffuse by vacancies, which can close up, above all when it's warm.", "method": "Plane-wave PAW DFT in our DFT code, in neutral cells at the host's own lattice, with a Gaussian smearing of 0.1 eV and no vibrational terms. r²SCAN relaxed the atoms to about 0.025 eV/Å, and ran climbing-image elastic bands to 0.06, at the one k-point (¼, ¼, ¼) and without the program's default test that a top has only one unstable direction. Its energies are single points with a search for lower electronic states, on a shifted 2×2×2 mesh, with a smooth cutoff centred on 510 eV, and are extrapolated to no smearing. PBEsol and RPBE have the same structures, scaled to the host's volume in that functional, with no relaxation or search of their own, so a very low barrier can come out negative. They start from r²SCAN's state, or for a foreign guest from V to Ni afresh, with a moment on it.", "search": "The learned potential PET-MAD-S 1.6 tried 24 random vacancies, each with up to three of its nearest like atoms. 22 stayed open at both ends of a hop with a barrier, and each took its easiest such hop. r²SCAN ran 12 of them for the host's own atom, and these are among those that it confirmed. So they aren't a fair sample of all its sites, and probably favour that atom over a guest. A guest starts from that atom's band. The potential also relaxed three bowed paths for it, and r²SCAN ran the lowest that went another way, if that was about as low. Other neighbours' hops, and the vacancy's way back round the guest, weren't tried.", "definitions": "The substitution energy is that of exchanging a host atom for the guest, with both elements as reservoirs. It and the binding count from any lower state to which the host relaxed once its atom was put back (host_settled_by_eV). A vacancy's formation energy is against its own element too. The binding is positive where the guest makes the vacancy cheaper to form. The barrier is the path's top over its start. The activation over the host's own atom is the guest's barrier, less that atom's on the same hop and less the binding. An element's reference is its crystal, relaxed in each functional: rhombohedral Sb; body-centred cubic Ta; body-centred cubic W. A rate is (kT/h) exp(−barrier/kT), with that prefactor assumed, for a guest that is already at the start. It ignores the hop back, and so is no rate of diffusion. Neighbours lie within 0.45 Å of the sum of the two covalent radii. Charges and volumes are Bader's, and are null where the program warned of unstable basins at or beside the guest, and for Be, whose charges proved erratic. Moments are Hirshfeld's, and in a host that is otherwise no magnet a small one on the cell alone may be an artefact. atoms_near lists those within 3.6 Å of the guest, by their x, y and z from it in Å. band is at the one k-point, and gives each image's distance of the guest from its start in Å, and its energy in eV. Of the other bands, an unfinished one was usually stopped as too high, so its top is no saddle, and one to no well ends under 0.05 eV below its top. band's_warnings are the program's own codes. estimated_change_at_a_relaxed_volume_eV comes from the pressures and the bulk modulus, and isn't included in any value.", "lab_check": "This sort of host hasn't been checked. In metallic glasses, changes between guests in the main method's mean activation over the host's own atom missed those in measured activation energies of diffusion by 105% of their size.", "known_errors": "Sites differ, and one guest's barriers in one host scatter by a median 60% of their mean. A missed path leaves a barrier too high. Twice as many bowed paths from another seed moved 48 barriers by a mean of 0.000 eV (0.0% of their mean size). Going from the one k-point to the mesh moved 1309 barriers of voids and vacancies by a mean of 0.05 eV (5% of their mean size), and a 3×3×3 mesh then moved 16 voids' barriers by a mean of 0.02 eV (1% of their mean size). VASP's r²SCAN, on the same structures, differed from 23 barriers by a mean of 0.005 eV (0.5% of their mean size). The test of a top's order left 13 voids' barriers unchanged, 12 of them in metallic glasses. Three more, in trial cells of nitrides, gave no comparison, as the repeat found a lower start. No larger cell was tried.", "the_host": {"cells": "3 periodic cells with no surface, chosen from four or five for a low energy and no strong Bragg peak, though so small a cell can be partly ordered or demixed. Learned potentials quenched them from the melt (NEP89, under 1 GPa, at about 4 and 60 K/ps). The learned PET-MAD-S 1.6 annealed each briefly and kept whichever of 570 or more local disturbances, swaps of unlike atoms among them, lowered it, and r²SCAN relaxed it to about zero stress. Such a glass can still settle further, and a deposited film can be more porous, less pure or crystalline.", "atoms_in_a_cell": {"Si": 25, "Ta": 40, "W": 35}, "in_r²SCAN_without_spin": {"density_g_cm3": 14.7, "one_cell's_rough_bulk_modulus_GPa": 240, "states_at_the_Fermi_level_per_eV_and_atom": 0.52, "mean_Bader_charges_e": {"Si": -0.92, "Ta": 0.78, "W": -0.23}}}, "over_the_hops": {"on_Ta_sites": {"substitution_energy_eV": {"count": 2, "mean": {"r²SCAN": 2.37, "PBEsol": 1.99, "RPBE": 2.18}, "r²SCAN's_range": [1.81, 2.93], "r²SCAN's_standard_error": 0.56, "methods'_agreement_beyond_0.05_eV": {"on_each_member's_sign": {"agree": 2, "disagree": 0}, "on_each_pair's_order": {"agree": 1, "disagree": 0}}}, "binding_to_the_vacancy_eV": {"count": 1, "mean": {"r²SCAN": 0.67, "PBEsol": 0.65, "RPBE": 0.64}, "methods'_agreement_beyond_0.05_eV": {"on_each_member's_sign": {"agree": 1, "disagree": 0}}}, "barrier_eV": {"count": 1, "mean": {"r²SCAN": 0.09, "PBEsol": 0.05, "RPBE": 0.04}, "methods'_agreement_beyond_0.05_eV": {"on_each_member's_sign": {"agree": 0, "disagree": 0, "too_close_to_tell": 1}}}, "activation_over_the_host's_own_atom_eV": {"count": 1, "mean": {"r²SCAN": -1.05, "PBEsol": -1.01, "RPBE": -1.02}, "methods'_agreement_beyond_0.05_eV": {"on_each_member's_sign": {"agree": 1, "disagree": 0}}}}, "on_W_sites": {"substitution_energy_eV": {"count": 2, "mean": {"r²SCAN": 1.55, "PBEsol": 1.31, "RPBE": 1.52}, "r²SCAN's_range": [1.0, 2.1], "r²SCAN's_standard_error": 0.55, "methods'_agreement_beyond_0.05_eV": {"on_each_member's_sign": {"agree": 2, "disagree": 0}, "on_each_pair's_order": {"agree": 1, "disagree": 0}}}, "binding_to_the_vacancy_eV": {"count": 1, "mean": {"r²SCAN": 0.3, "PBEsol": 0.27, "RPBE": 0.27}, "methods'_agreement_beyond_0.05_eV": {"on_each_member's_sign": {"agree": 1, "disagree": 0}}}, "barrier_eV": {"count": 1, "mean": {"r²SCAN": 0.88, "PBEsol": 0.89, "RPBE": 0.79}, "methods'_agreement_beyond_0.05_eV": {"on_each_member's_sign": {"agree": 1, "disagree": 0}}}, "activation_over_the_host's_own_atom_eV": {"count": 1, "mean": {"r²SCAN": -2.2, "PBEsol": -2.11, "RPBE": -2.07}, "methods'_agreement_beyond_0.05_eV": {"on_each_member's_sign": {"agree": 1, "disagree": 0}}}}}, "hops": [{"hop": 1, "cell": 1, "between_sites_of": "Ta", "barrier_eV": {"r²SCAN": 0.09, "PBEsol": 0.05, "RPBE": 0.04}, "end_over_start_eV": {"r²SCAN": -0.79, "PBEsol": -0.78, "RPBE": -0.76}, "substitution_energy_eV": {"r²SCAN": 1.81, "PBEsol": 1.5, "RPBE": 1.71}, "binding_to_the_vacancy_eV": {"r²SCAN": 0.67, "PBEsol": 0.65, "RPBE": 0.64}, "activation_over_the_host's_own_atom_eV": {"r²SCAN": -1.05, "PBEsol": -1.01, "RPBE": -1.02}, "barrier_of_the_host's_own_atom_eV": {"r²SCAN": 0.47, "PBEsol": 0.41, "RPBE": 0.42}, "vacancy's_formation_energy_with_no_guest_eV": {"r²SCAN": 3.08, "PBEsol": 3.1, "RPBE": 2.87}, "log10_of_the_hop's_rate_per_s": {"100 °C": {"r²SCAN": 11.7, "PBEsol": 12.2, "RPBE": 12.4, "spread": 0.7}, "400 °C": {"r²SCAN": 12.5, "PBEsol": 12.8, "RPBE": 12.9, "spread": 0.4}}, "in_r²SCAN": {"with_no_vacancy": {"distance_from_the_site_Å": 0.4, "neighbours": {"Si": {"count": 2, "shortest_Å": 2.68, "mean_Å": 2.76}, "Ta": {"count": 5, "shortest_Å": 2.76, "mean_Å": 2.93}, "W": {"count": 3, "shortest_Å": 2.78, "mean_Å": 2.84}}, "charge_e": -0.49, "volume_Å³": 20.2, "moment_μB": 0.0}, "at_the_start": {"neighbours": {"Si": {"count": 3, "shortest_Å": 2.82, "mean_Å": 2.84}, "Ta": {"count": 4, "shortest_Å": 2.84, "mean_Å": 3.05}, "W": {"count": 3, "shortest_Å": 2.71, "mean_Å": 2.84}}, "charge_e": -0.31, "volume_Å³": 22.3, "moment_μB": 0.0, "atoms_near": "W 1.12 1.49 -1.96; W -2.79 0.08 -0.36; Si -1.82 1.00 1.90; Si 2.77 0.54 -0.18; Ta 1.62 -2.28 0.49; Si -1.36 0.95 -2.34; Ta -1.87 -2.07 1.05; W 1.55 2.53 0.53; Ta -1.20 2.84 -0.33; Si 0.24 -1.66 2.76; Ta 2.21 0.17 2.38; Si -0.40 -3.39 -0.77"}, "at_the_top": {"neighbours": {"Si": {"count": 2, "shortest_Å": 2.77, "mean_Å": 2.84}, "Ta": {"count": 3, "shortest_Å": 2.77, "mean_Å": 3.03}, "W": {"count": 2, "shortest_Å": 2.67, "mean_Å": 2.69}}, "charge_e": -0.16, "volume_Å³": 22.5, "moment_μB": 0.0, "atoms_near": "W 1.20 1.93 -1.40; W -2.67 0.51 0.09; Si -1.31 1.53 -1.90; Ta 1.75 -1.87 1.04; Ta -1.75 -1.63 1.59; Si 2.76 0.84 0.42; Si -0.30 -3.04 -0.21; Si -1.64 1.34 2.32; Ta -1.07 3.29 0.17; Si 0.38 -1.20 3.25; W 1.69 2.95 1.02"}, "moving_most_across_the_top": "the guest", "at_the_end": {"neighbours": {"Si": {"count": 2, "shortest_Å": 2.81, "mean_Å": 2.83}, "Ta": {"count": 4, "shortest_Å": 3.0, "mean_Å": 3.11}, "W": {"count": 5, "shortest_Å": 2.87, "mean_Å": 3.03}}, "charge_e": -0.3, "volume_Å³": 22.4, "moment_μB": 0.0}, "jump_Å": 2.05, "neighbours_left_behind": 5, "other_atoms_that_moved_over_1_Å": [], "band": [[0.0, 0.0], [0.5, 0.07], [0.7, 0.09], [0.9, 0.06], [1.4, -0.35], [1.8, -0.75], [2.0, -0.87]], "moved_with_spin": false, "rise_in_the_cell's_pressure_from_start_to_top_GPa": 0.03, "estimated_change_at_a_relaxed_volume_eV": {"barrier": 0.0}}}, {"hop": 2, "cell": 1, "between_sites_of": "W", "no_barrier": "From both sites the guest relaxed to within 1 Å of one place, so it makes no hop between them.", "no_binding": "The guest's places with and without the vacancy are 2.3 Å apart, so the difference between two sites would count as binding.", "doubts": ["At the start, the guest lies over 1 Å from its place in the hop of the host's own atom."], "substitution_energy_eV": {"r²SCAN": 2.1, "PBEsol": 1.81, "RPBE": 1.97}, "barrier_of_the_host's_own_atom_eV": {"r²SCAN": 0.33, "PBEsol": 0.24, "RPBE": 0.26}, "vacancy's_formation_energy_with_no_guest_eV": {"r²SCAN": 2.27, "PBEsol": 2.39, "RPBE": 2.11}, "in_r²SCAN": {"with_no_vacancy": {"distance_from_the_site_Å": 0.1, "neighbours": {"Si": {"count": 3, "shortest_Å": 2.51, "mean_Å": 2.77}, "Ta": {"count": 6, "shortest_Å": 2.67, "mean_Å": 3.07}, "W": {"count": 4, "shortest_Å": 2.72, "mean_Å": 3.07}}, "charge_e": -0.49, "volume_Å³": 20.2, "moment_μB": 0.0}, "at_the_start": {"neighbours": {"Ta": {"count": 5, "shortest_Å": 2.85, "mean_Å": 2.95}, "W": {"count": 3, "shortest_Å": 2.8, "mean_Å": 2.83}}, "charge_e": -0.61, "volume_Å³": 22.6, "moment_μB": 0.0, "atoms_near": "W 1.71 0.09 -2.22; W 1.87 2.03 0.55; Ta -0.46 1.77 2.19; W -1.47 -0.80 2.33; Ta -1.15 -0.55 -2.64; Si -1.09 -2.73 0.30; Ta 1.62 -2.45 -0.34; Ta 1.86 -0.27 2.35; Ta -2.85 -0.96 -0.27; Si -2.40 1.74 -1.54; Ta 0.10 2.60 -2.40"}}}, {"hop": 3, "cell": 2, "between_sites_of": "W", "doubts": ["Some of these results are doubtful; see the notes after them."], "barrier_eV": {"r²SCAN": 0.88, "PBEsol": 0.89, "RPBE": 0.79}, "end_over_start_eV": {"r²SCAN": 0.86, "PBEsol": 0.89, "RPBE": 0.79}, "substitution_energy_eV": {"r²SCAN": 1.0, "PBEsol": 0.82, "RPBE": 1.07}, "binding_to_the_vacancy_eV": {"r²SCAN": 0.3, "PBEsol": 0.27, "RPBE": 0.27}, "activation_over_the_host's_own_atom_eV": {"r²SCAN": -2.2, "PBEsol": -2.11, "RPBE": -2.07}, "barrier_of_the_host's_own_atom_eV": {"r²SCAN": 2.77, "PBEsol": 2.74, "RPBE": 2.59}, "vacancy's_formation_energy_with_no_guest_eV": {"r²SCAN": 1.08, "PBEsol": 1.14, "RPBE": 1.03}, "log10_of_the_hop's_rate_per_s": {"100 °C": {"r²SCAN": 1.1, "PBEsol": 0.8, "RPBE": 2.3, "spread": 1.5}, "400 °C": {"r²SCAN": 6.6, "PBEsol": 6.5, "RPBE": 7.3, "spread": 0.8}}, "in_r²SCAN": {"with_no_vacancy": {"distance_from_the_site_Å": 0.1, "neighbours": {"Si": {"count": 1, "shortest_Å": 2.76, "mean_Å": 2.76}, "Ta": {"count": 6, "shortest_Å": 2.71, "mean_Å": 2.96}, "W": {"count": 4, "shortest_Å": 2.69, "mean_Å": 2.85}}, "charge_e": -0.63, "volume_Å³": 20.2, "moment_μB": 0.0}, "at_the_start": {"neighbours": {"Si": {"count": 1, "shortest_Å": 2.69, "mean_Å": 2.69}, "Ta": {"count": 6, "shortest_Å": 2.72, "mean_Å": 2.92}, "W": {"count": 3, "shortest_Å": 2.7, "mean_Å": 2.83}}, "charge_e": -0.74, "volume_Å³": 21.2, "moment_μB": 0.0, "atoms_near": "Si -0.73 -2.58 0.11; W 1.91 0.69 1.77; Ta -1.62 0.22 -2.18; W -1.85 2.09 0.41; Ta -2.45 -0.86 1.16; Ta 2.06 -1.99 0.44; Ta 1.35 -0.08 -2.63; Ta 0.61 2.62 -1.25; W -0.60 0.98 2.74; Si 2.86 0.48 -0.65; Ta 0.05 -1.85 2.52; Si 0.50 2.98 1.31"}, "at_the_top": {"neighbours": {"Si": {"count": 1, "shortest_Å": 2.68, "mean_Å": 2.68}, "Ta": {"count": 6, "shortest_Å": 2.71, "mean_Å": 2.89}, "W": {"count": 1, "shortest_Å": 2.8, "mean_Å": 2.8}}, "charge_e": -0.77, "volume_Å³": 23.1, "moment_μB": 0.0, "atoms_near": "Si -1.07 -0.89 2.29; Ta 1.39 2.01 -1.17; Ta -1.58 2.20 -0.41; W 2.27 -0.79 -1.44; Ta 0.76 -2.71 0.31; Ta 2.02 -0.19 2.05; Ta -2.83 -0.78 0.35; Si -1.48 -2.07 -1.55; Ta -0.36 1.01 -3.01; Si -2.70 0.38 -2.17"}, "moving_most_across_the_top": "Si, 2.7 Å from the guest", "at_the_end": {"neighbours": {"Si": {"count": 2, "shortest_Å": 2.59, "mean_Å": 2.75}, "Ta": {"count": 6, "shortest_Å": 2.7, "mean_Å": 2.88}, "W": {"count": 1, "shortest_Å": 2.75, "mean_Å": 2.75}}, "charge_e": -0.8, "volume_Å³": 22.7, "moment_μB": 0.0}, "jump_Å": 2.56, "neighbours_left_behind": 6, "other_atoms_that_moved_over_1_Å": [], "band": [[0.0, 0.0], [0.2, 0.28], [0.4, 0.33], [0.9, 0.51], [1.4, 0.48], [1.9, 0.35], [1.9, 0.4], [2.3, 0.52], [2.4, 0.86], [2.6, 0.85]], "other_bands'_tops_eV": ["0.86 (to no well)"], "moved_with_spin": false, "rise_in_the_cell's_pressure_from_start_to_top_GPa": 0.66, "estimated_change_at_a_relaxed_volume_eV": {"barrier": 0.02}}, "notes_on_the_results": {"doubts": ["The end lies under 0.05 eV below the top, on the band or in the single points, so the guest may fall straight back."]}}, {"hop": 4, "cell": 3, "between_sites_of": "Ta", "no_barrier": "From both sites the guest relaxed to within 1 Å of one place, so it makes no hop between them.", "no_binding": "The guest's places with and without the vacancy are 2.3 Å apart, so the difference between two sites would count as binding.", "doubts": ["At the start, the guest lies over 1 Å from its place in the hop of the host's own atom."], "substitution_energy_eV": {"r²SCAN": 2.93, "PBEsol": 2.48, "RPBE": 2.65}, "barrier_of_the_host's_own_atom_eV": {"r²SCAN": 1.41, "PBEsol": 1.34, "RPBE": 1.25}, "vacancy's_formation_energy_with_no_guest_eV": {"r²SCAN": 2.66, "PBEsol": 2.61, "RPBE": 2.42}, "in_r²SCAN": {"with_no_vacancy": {"distance_from_the_site_Å": 0.6, "neighbours": {"Si": {"count": 1, "shortest_Å": 2.7, "mean_Å": 2.7}, "Ta": {"count": 4, "shortest_Å": 2.73, "mean_Å": 2.88}, "W": {"count": 4, "shortest_Å": 2.75, "mean_Å": 2.9}}, "charge_e": -0.44, "volume_Å³": 20.4, "moment_μB": 0.0}, "at_the_start": {"neighbours": {"Si": {"count": 2, "shortest_Å": 2.63, "mean_Å": 2.7}, "Ta": {"count": 1, "shortest_Å": 2.89, "mean_Å": 2.89}, "W": {"count": 6, "shortest_Å": 2.67, "mean_Å": 2.97}}, "charge_e": -0.23, "volume_Å³": 21.7, "moment_μB": 0.0, "atoms_near": "Si -0.04 0.67 2.54; W -0.96 -1.03 -2.27; Si -1.00 -2.58 0.11; W 2.23 1.64 -0.32; W 1.61 -0.01 -2.38; Ta -0.54 2.08 -1.93; W -0.12 2.75 0.92; W 1.50 -2.53 -1.32; W -0.88 -1.88 2.66; Si 3.09 0.00 1.64; Si -2.11 1.83 2.10; Ta -3.13 0.69 -1.63"}}}], "run_times": ["r²SCAN relaxations and elastic bands in our DFT code, for a hop into a vacancy, 6 runs (99 atoms): 20 to 57 s each on one H100.", "searches for lower electronic states, and single points in r²SCAN, PBEsol and RPBE, in our DFT code, 6 runs (99 to 100 atoms): 38 to 137 s each on one H200.", "a search for paths on the learned potential PET-MAD-S 1.6, 4 runs (99 atoms): 39 to 484 s each on 4 vCPUs (AMD EPYC, Intel Xeon).", "searches for lower electronic states, and single points in r²SCAN, PBEsol and RPBE, in our DFT code, 9 runs (99 to 100 atoms): 42 to 139 s each on one H100.", "r²SCAN relaxations in our DFT code, of a guest on the host's site, 4 runs (100 atoms): 194 to 464 s each on 8 vCPUs (AMD EPYC 9755).", "r²SCAN relaxations and elastic bands in our DFT code, for a hop into a vacancy, 2 runs (99 atoms): 36 to 38 s each on one H200.", "r²SCAN relaxation of an element's crystal in our DFT code, 3 runs (1 to 2 atoms): 9 to 18 s each on 8 vCPUs (AMD EPYC).", "PBEsol relaxation of an element's crystal in our DFT code, 3 runs (1 to 2 atoms): 7 to 12 s each on 8 vCPUs (AMD EPYC).", "RPBE relaxation of an element's crystal in our DFT code, 3 runs (1 to 2 atoms): 8 to 16 s each on 8 vCPUs (AMD EPYC)."]}